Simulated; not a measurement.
{"formula": "BaSn2O3", "space_group": "Cmcm", "property": "refractive index and optical absorption", "method": {"name": "r²SCAN by independent particles, moved to HSE06's gap, without excitons, local fields, phonons or spin–orbit coupling", "program": "dft", "known_error": "In our tests on 54 crystals with direct gaps over 1.2 eV, it missed the refractive index measured below the gap by 3% on average, while Abbe numbers were about a quarter too high, and absorption near the edge was often only half the measured."}, "notes": ["The onsets share the error of HSE06's gap. In our tests on 31 oxides and halides of Zn, Cd, Ga, In, Ge, Sn or Sb, HSE06's gap was nearly always narrower than the measured one, by 0.55 eV on average.", "Coordinates of k are in the reciprocal axes of the conventional cell."], "caution": "Some of these results are doubtful; see the notes after them.", "structure": {"cell": {"a": 6.272, "b": 9.735, "c": 8.184}, "sites": [["Ba", "4c", 0, -0.0011, 0.25], ["Sn", "8f", 0, 0.3369, 0.5047], ["O", "4c", 0, 0.7068, 0.25], ["O", "8e", 0.2829, 0, 0]], "relaxed_in": "r²SCAN", "starting_structure": "a calculated one from the Open Quantum Materials Database"}, "values": {"refractive_index_at_long_wavelengths": 2.31, "electronic_permittivity": 5.35, "refractive_index_at_589_nm": 2.51, "refractive_index_at_589_nm_by_polarisation": {"along a": 2.6, "along b": 2.34, "along c": 2.62}, "birefringence_at_long_wavelengths": 0.259, "birefringence_at_589_nm": 0.28, "abbe_number": null, "onset_of_direct_absorption_at_1_per_μm_eV": 1.53, "onset_above_band_gap_eV": 0.19, "onset_of_direct_absorption_at_10_per_μm_eV": 2.65, "direct_absorption_at_589_nm_per_μm": 4.2, "efficiency_of_an_ideal_solar_cell_0.5_μm_thick_by_direct_absorption_percent": 25.9}, "ground_state": {"method": "r²SCAN", "program": "dft", "energy_above_hull_meV_per_atom": 88, "magnetic_order": "none"}, "notes_on_the_results": {"notes": ["Every transition is moved up by 0.35 eV, which makes the least direct gap 1.53 eV, as in HSE06. The band gap in HSE06 is 1.34 eV, and without phonons nothing is absorbed between the two.", "The transition across r²SCAN's least direct gap, at a point near k = (0, 0.89, 0), is allowed: its Kane energy 2|p|²/m is 2.50 eV, as a mean over polarisations (7.5 along a, 0.00 along b and 0.00 along c).", "Some polarisation reaches 1 per μm at 1.53 eV, and at 2.39 eV all of them do, a spread of 0.86 eV. By axis, it is first reached at 1.53 eV along a, 2.39 eV along b and 2.33 eV along c.", "Up to 9 eV, the mean ε₂, smoothed, has a peak of 5.5 at 4.5 eV.", "Light of 589 nm lies above the direct gap, so the index there is the real part of a complex one, which we haven't tested and which can change fast with the wavelength. The mean index rises by 0.1163 from 656 to 486 nm, for an Abbe number of 13.0, which doesn't count, since the crystal absorbs at or near those wavelengths.", "Sunlight (AM1.5G) offers 35.0 mA/cm² above the band gap of 1.34 eV, of which a film 500 nm thick on a mirror, with no reflection at its front, absorbs 27.1 by direct transitions. With only the radiative loss of a perfect absorber with that gap, a film's efficiency would be 25.9%.", "The remaining notes are on the crystal's structure and ground state.", "Another structure of this formula, one from OQMD in space group C2/c, lies 5 meV per atom below the crystal.", "At its size, the gap in r²SCAN is typically 20 to 40% too narrow, by our tests, and can be under half the real one."]}, "run_times": {"this_property": ["HSE06 single point with band energies (12 atoms, 84 k-points, bands at 3 k-points): 22 s on 16 vCPUs (AMD EPYC).", "r²SCAN single point with independent-particle optics, 2 runs (12 atoms, 72 k-points): 16 s (1 k-point for the optics, 28 empty bands) and 5.0 min (58 empty bands) on 4 vCPUs (AMD EPYC).", "Together these used 27 vCPU-minutes."]}}